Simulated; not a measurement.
{"formula": "Cs3IO5", "space_group": "Cmcm", "property": "Seebeck coefficient against doping and temperature", "of": {"carriers": "holes"}, "method": {"name": "Boltzmann equation at a constant relaxation time, on r²SCAN's bands with spin–orbit coupling", "program": "The DFT code and BoltzTraP2 26.3.1", "known_error": "In our only tests with gaps over 1 eV in r²SCAN, on three oxides and TiCoSb, whose gaps reach 2.2 eV, it fell short of all 14 measured coefficients, typically by a third. Our checks add no k-points between the lines that a note describes, so a value can occasionally be off by several times what they show, above all where many bands cross near an edge, as in a supercell."}, "notes": ["Each mass is that of one parabolic band with as many holes and the same conductivity or Seebeck coefficient.", "The values without an axis are for grains of all orientations side by side.", "While one sign of carrier conducts, the coefficient depends on how the relaxation time changes with energy, and not on its length. The second set of values has scattering in proportion to the density of states, which in doped crystals missed measurements by more, nearly always falling short, and sometimes had the wrong sign.", "Doping only moves the Fermi level in the static crystal's bands, which is crude at 10²¹ per cm³. Phonon drag and polarons are left out, and whether the crystal can be so doped or so heated isn't calculated.", "The remaining notes are on the crystal's structure and ground state.", "The gap in r²SCAN is typically 20 to 30% too narrow, by our tests."], "caution": "Some of these results are doubtful; see the notes after them.", "structure": {"cell": {"a": 9.696, "b": 8.817, "c": 9.321}, "sites": [["Cs", "4c", 0, 0.2008, 0.25], ["Cs", "8e", 0.2711, 0, 0], ["I", "4c", 0, 0.7415, 0.25], ["O", "4c", 0, 0.5339, 0.25], ["O", "8f", 0, 0.1685, 0.5722], ["O", "8g", 0.1921, 0.7481, 0.25]], "relaxed_in": "r²SCAN", "starting_structure": "a calculated one from the Materials Cloud three-dimensional crystals database, as copied in the data set Massive Atomic Diversity"}, "values": {"net_doping_per_cm3": [1e+18, 1e+19, 1e+20, 1e+21], "seebeck_coefficient_microvolt_per_K": {"300 K": [800, 602, 403, 202], "600 K": [817, 618, 419, 216], "900 K": [825, 627, 428, 225]}, "seebeck_coefficient_with_scattering_by_density_of_states_microvolt_per_K": {"300 K": [821, 622, 424, 228], "600 K": [844, 646, 447, 245], "900 K": [850, 652, 453, 250]}, "seebeck_coefficient_by_axis_microvolt_per_K": {"a": {"300 K": [795, 596, 398, 206], "600 K": [843, 644, 446, 246], "900 K": [858, 659, 460, 259]}, "b": {"300 K": [793, 595, 396, 198], "600 K": [831, 633, 434, 234], "900 K": [861, 663, 464, 266]}, "c": {"300 K": [802, 603, 405, 202], "600 K": [811, 612, 413, 209], "900 K": [814, 615, 416, 212]}}, "conductivity_over_relaxation_time_1e18_per_ohm_m_s": {"300 K": [0.0012, 0.012, 0.11, 1.1], "600 K": [0.00085, 0.0085, 0.084, 0.8], "900 K": [0.00067, 0.0067, 0.067, 0.63]}, "conductivity_over_relaxation_time_by_axis_1e18_per_ohm_m_s": {"a": {"300 K": [0.00036, 0.0036, 0.036, 0.32], "600 K": [0.0003, 0.003, 0.029, 0.29], "900 K": [0.00027, 0.0027, 0.027, 0.26]}, "b": {"300 K": [0.00034, 0.0034, 0.034, 0.32], "600 K": [0.00026, 0.0026, 0.026, 0.25], "900 K": [0.00023, 0.0023, 0.023, 0.22]}, "c": {"300 K": [0.0028, 0.028, 0.27, 2.6], "600 K": [0.002, 0.02, 0.2, 1.9], "900 K": [0.0015, 0.015, 0.15, 1.4]}}, "fermi_level_below_the_valence_band_top_eV": {"300 K": [-0.2, -0.14, -0.08, -0.01], "600 K": [-0.42, -0.31, -0.19, -0.06], "900 K": [-0.66, -0.48, -0.3, -0.12]}, "conductivity_mass_in_electron_masses": {"300 K": [24, 24, 25, 26], "600 K": [33, 33, 33, 35], "900 K": [42, 42, 42, 45]}, "seebeck_mass_in_electron_masses": {"300 K": [11, 11, 11, 9.8], "600 K": [6.1, 6.1, 6.1, 5.5], "900 K": [4.3, 4.3, 4.3, 3.9]}, "highest_power_factor_over_relaxation_time_1e10_W_per_m_K2_s": {"300 K": 4.5, "600 K": 3.7, "900 K": 3.2}, "doping_at_that_power_factor_per_cm3": {"300 K": 1e+21, "600 K": 1e+21, "900 K": 1e+21}, "seebeck_coefficient_at_that_power_factor_microvolt_per_K": {"300 K": 202, "600 K": 216, "900 K": 225}, "gap_of_these_bands_eV": 2.81}, "ground_state": {"method": "r²SCAN", "program": "dft", "energy_above_hull_meV_per_atom": 0, "magnetic_order": "none"}, "notes_on_the_results": {"notes": ["The holes are so heavy that they may hop rather than move in bands, which the calculation assumes.", "The bands have a gap of 2.81 eV, against a gap of 2.80 eV without spin–orbit coupling.", "Within 0.3 eV of their top, the valence bands have maxima at Γ (one valley), at the zone-boundary point k = (1, 0, 0.5) (one valley, 0.04 eV lower), at Γ (one valley, 0.23 eV lower) and at the zone-boundary point k = (0, 0, 0.5) (one valley, 0.30 eV lower). Here k is in the reciprocal axes of the conventional cell. Valleys with a barrier of under 15 meV between them count as one. Where two bands cross, the interpolation can make the crossing look like a valley.", "The sums count the calculated bands' states within 1.2 eV of the band edges, with BoltzTraP2's limit on the Fermi function's argument (fd._FD_XMAX) set to 60. For the second set, our script finds the mean squared velocity at each energy in bins of 0.005 meV, on up to eight randomly shifted k-meshes.", "BoltzTraP2 interpolated the bands from 195 k-points that symmetry leaves distinct, and misses further points near the edges by about 1 meV. The crystal's lattice planes lie up to 9.3 Å apart, so each k-point near a band edge was put on a line of 12 across the zone, at right angles to those planes. As a check, the sums were repeated with lines of half as many, and with a Fourier series that is smoother from one line to the next, each time with other random shifts. That changes the given tables of Seebeck coefficients and conductivities by 4% or less, with a coefficient's size taken as at least 86 μV/K and at most 500.", "The highest power factor is sought among the dopings of 10¹⁷ to 10²¹ per cm³ that give the coefficient the carriers' own sign, and leave the Fermi level within 0.5 eV of the gap. At 300, 600 and 900 K it is still rising at one of those limits."]}, "run_times": {"this_property": ["r²SCAN+SOC single point with band energies, 3 runs (18 atoms, 32 k-points): from 14 s (bands at 4 k-points) to 58 s (bands at 60 k-points) on 16 vCPUs (AMD EPYC), summing to 92 s.", "r²SCAN+SOC single point with band energies (18 atoms, 32 k-points, bands at 135 k-points): 3.4 min on 16 vCPUs (Intel Xeon).", "BoltzTraP2, band interpolation and Boltzmann transport, 3 runs (18 atoms, 12 bands): from 9 s to 10 s (both of those: 195 irreducible k-points) on 4 vCPUs (AMD EPYC), summing to 29 s.", "BoltzTraP2, band interpolation and search for valleys (18 atoms, 12 bands, 66 irreducible k-points): 3 s on 4 vCPUs (AMD EPYC).", "Together these used 81 vCPU-minutes."]}}